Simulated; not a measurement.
{"formula": "Y3RuI3", "space_group": "P2_1/m", "property": "plasma frequency and Fermi velocity", "method": {"name": "r²SCAN+rVV10", "program": "The DFT code and BoltzTraP2 26.3.1", "known_error": "In our tests on 28 metals, its plasma frequencies missed the measured ones by 13% in the median and were mostly too high, most of all in the magnets Fe and FeSn, at 1.7 and 2.6 times the measured."}, "notes": ["BoltzTraP2 interpolated the bands from 979 irreducible k-points. The sums over the Fermi surface are at 300 K, without spin–orbit coupling. The plasma frequency is Drude's, unscreened. All electrons are taken to have one mean free path λ, which isn't calculated. Correlations that make electrons heavier are left out."], "caution": "Some of these results are doubtful; see the notes after them.", "structure": {"cell": {"a": 8.703, "b": 4.197, "c": 12.126, "beta": 94.59}, "sites": [["Y", "2e", 0.1041, 0.25, 0.322], ["Y", "2e", 0.1303, 0.25, 0.873], ["Y", "2e", 0.7348, 0.25, 0.8924], ["Ru", "2e", 0.0564, 0.25, 0.0955], ["I", "2e", 0.1465, 0.25, 0.6068], ["I", "2e", 0.575, 0.25, 0.1356], ["I", "2e", 0.6362, 0.25, 0.629]], "relaxed_in": "r²SCAN+rVV10", "starting_structure": "a calculated one from the Materials Project"}, "values": {"plasma_frequency_eV": 0.85, "rms_fermi_velocity_1e5_m_per_s": 1.82, "resistivity_times_mean_free_path_1e-16_ohm_m2": 140, "lowest_plasma_frequency_eV": 0.38, "highest_plasma_frequency_eV": 1.33, "resistivity_times_mean_free_path_along_best_axis_1e-16_ohm_m2": 62.3, "resistivity_times_mean_free_path_along_worst_axis_1e-16_ohm_m2": 453}, "ground_state": {"method": "r²SCAN+rVV10", "program": "dft", "energy_above_hull_meV_per_atom": 0, "magnetic_order": "none"}, "notes_on_the_results": {"notes": ["The plasma frequency is 1.33 eV along b, 0.47 at 17° from the normal to the bc plane and 0.38 at 17° from c, with a root mean square of 0.85. On their own k-mesh, these sums have 0.26 states per eV and atom at the Fermi level.", "The resistivity times λ is 62.3 × 10⁻¹⁶ Ω m² along b, 321 at 23° from the normal to the bc plane and 453 at 11° from [10−1], with a harmonic mean of 140.", "In this method it has few carriers, whose number rests on a slight overlap of the bands, so these figures are only rough."]}, "run_times": {"this_property": ["r²SCAN+rVV10 single point with band energies, 7 runs (14 atoms, 120 k-points): from 18 s (bands at 52 k-points) to 97 s (bands at 979 k-points) on 16 vCPUs (AMD EPYC), summing to 4.7 min.", "BoltzTraP2, band interpolation and Boltzmann transport, 4 runs (14 atoms, 5 bands): from 3 s (52 irreducible k-points) to 6 s (979 irreducible k-points) on 4 vCPUs (AMD EPYC), summing to 16 s.", "Together these used 77 vCPU-minutes."]}}